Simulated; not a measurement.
{"formula": "KAu(N3)4", "space_group": "C2/c", "property": "Mössbauer parameters", "of": {"nucleus": "197Au"}, "method": {"name": "r²SCAN", "program": "dft", "known_error": "Those of linear gold(I) were 11 to 38% too small, and those of square-planar gold(III) up to 1.9 mm/s off, most of all where the measured one is near zero."}, "notes": ["Spin–orbit coupling is left out, which can move the gradients at and beside Au. In our tests it moved some heavy elements' by next to nothing, and Bi's in Bi₂Se₃ by over half.", "The remaining notes are on the crystal's structure and ground state.", "r²SCAN makes azides too stable beside N₂. So an azide can seem stable though the real one would release energy by giving off N₂.", "The gap in r²SCAN is typically 20 to 30% too narrow, by our tests."], "structure": {"cell": {"a": 10.767, "b": 10.444, "c": 7.651, "beta": 91.94}, "sites": [["K", "4e", 0, 0.0814, 0.25], ["Au", "4e", 0, 0.4924, 0.25], ["N", "8f", 0.0909, 0.1734, 0.9234], ["N", "8f", 0.1069, 0.2747, 0.8713], ["N", "8f", 0.1204, 0.3459, 0.3171], ["N", "8f", 0.1355, 0.3786, 0.8167], ["N", "8f", 0.1884, 0.099, 0.5455], ["N", "8f", 0.2177, 0.3775, 0.3877]], "relaxed_in": "r²SCAN", "starting_structure": "a calculated one from the Materials Project"}, "values": {"sites": {"Au": {"isomer_shift_mm_per_s": null, "quadrupole_splitting_mm_per_s": 1.97, "Vzz_1e21_V_per_m2": 18.5, "asymmetry": 0.05, "Vzz_axis": "at 88° to its shortest bond (to N)"}}}, "ground_state": {"method": "r²SCAN", "program": "dft", "energy_above_hull_meV_per_atom": 572, "magnetic_order": "none"}, "notes_on_the_results": {"notes": ["The parameters are for atoms at rest. Velocities are for the γ ray of 77.3 keV. The splitting has the sign of eQVzz, for the ground level's tabulated quadrupole moment Q of +547 mb (Stone, IAEA, INDC(NDS)-0833, 2021).", "At Au the isomer shift comes out as +1.11 mm/s.", "By Löwdin's projections in the DFT code, Au's d orbitals hold 9.13 electrons, and dxy + dx²−y² − (dxz + dyz)/2 − dz² is −0.59, with z along the axis of Vzz. These counts move charge from anions to cations, so they compare only between sites with like neighbours, and to about 0.03 electron. A positive imbalance makes Vzz more positive, but uneven p orbitals, which aren't counted, often outweigh it.", "The isomer shift is against a source in Pt, from the density at the nucleus by a straight line that is fitted to the measured shifts of 12 sites. It misses those by nearly a fifth of their range, so the shift isn't given as a value."]}, "run_times": {"this_property": ["r²SCAN single point with electric field gradients (28 atoms, 96 k-points): 73 s on 4 vCPUs (Intel Xeon).", "r²SCAN single point (28 atoms, 96 k-points): 18 s on 16 vCPUs (AMD EPYC).", "Together these used 9.7 vCPU-minutes."]}}